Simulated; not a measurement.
{"conductor": "Ru (hcp)", "grain_boundary": "asymmetric 22° boundary (10 -9 -1 7)/(5 -11 6 7)", "guest": "O", "series": ["One O atom in each repeat of the asymmetric 22° boundary (10 -9 -1 7)/(5 -11 6 7) of Ru (hcp)"], "method_of_the_energies": "Plane-wave PAW DFT in our DFT code, at 0 K, without vibrations or spin–orbit coupling. The periodic cell has 272 atoms, and two boundaries about 16 Å apart, which an inversion makes alike. r²SCAN relaxed its atoms (to 0.015 eV/Å, on a coarser mesh, and without the program's test for saddles) and its third vector. The energies are single points on a mesh of 18 k-points in the whole zone, in a single layer along the normal, with a Gaussian smearing of 0.15 eV extrapolated to none, and with the search for lower electronic states on. Those in PBEsol and RPBE are on r²SCAN's structures, scaled evenly to each method's own bulk volume. The plane waves fade out smoothly around 540 eV in r²SCAN, 510 eV in PBEsol and 510 eV in RPBE. The segregation energy is the cost of moving the guest to the boundary from the perfect crystal, so a negative one favours the boundary. In the perfect crystal the guest has the lowest of 3 forms that r²SCAN relaxed, in holes that a learned potential proposed or in an atom's place. That cell is fixed, and has 144 sites and 66 k-points. Any of the host's atoms that are gained or lost count at the bulk's energy. The clean boundary has the same cutoffs and k-points.", "method_of_the_resistance": "Landauer transmission at zero bias between two semi-infinite perfect crystals, from plane-wave PAW DFT in our DFT code, in r²SCAN, PBEsol and LAK (the meta-GGA of Lebeda, Aschebrock and Kümmel), all on one structure. The junction's potential comes from a slab of 400 atoms, with about 15 Å or more of each crystal, k-points that span 38 Å or more, a Gaussian smearing of 0.1 eV and no search for lower electronic states. Each crystal's potential comes from a bulk run of its own. The plane waves fade out smoothly around 540 eV in r²SCAN, 510 eV in PBEsol and 570 eV in LAK. The conductance per area, G, is averaged over the electrons' energies at 300 K, with the atoms at rest, and is summed over 50 inequivalent k-points in r²SCAN, on a fixed mesh of 12×8. With G₁ and G₂ the perfect crystals' ballistic conductances, the specific resistance is 1/G − (1/G₁ + 1/G₂)/2, a formula that takes the arriving electrons' directions to be randomised. 1 fΩ m² is 10⁻¹⁵ Ω m². The junction is one boundary of the periodic cell, cut midway to the next on each side, and not relaxed again. The program's second, refined self-consistent run was left out.", "structure_found_by": "The clean boundary is the lowest that r²SCAN relaxed after a search on learned potentials. The learned potential PET-MAD relaxed one O atom in each of 159 of the boundary's holes, which gave 136 unlike sites that lie within 4 Å of its plane and beside a disturbed atom. This series takes that potential's three lowest, and others spread evenly over its ranks. This one was number 40 from the lowest, and r²SCAN relaxed it, with no annealing. The guests repeat with the cell.", "tests": "For three lone O and C atoms at such boundaries in Ru and Cu, finer meshes at the boundary changed the segregation energy by at most 0.025 eV (2.5%). A finer sum over k-points, with 15 Å of each crystal in place of 11, changed the added resistance by at most 3% of itself. Thicker grains weren't tested with a guest. Without one, grains about 1.7 times as thick changed the resistance by 7% in MoSi2, by 4% in Cu and by under 2% in seven other conductors. On 15 ordered grain boundaries in 11 conductors, 25 Å of each crystal in the slab changed the resistance by at most 0.5%. As a second code, SIESTA with TBtrans repeated 21 of our smaller general boundaries and faults in PBEsol, on the same structures and by the same formula. Of those, 9 had guests, and all were drawn at random. Our DFT code's whole resistance differed from SIESTA's by a median 0.9%, and by at most 19%.", "lab_check": "We found no usable measurement of what a known amount of an impurity adds to a boundary's resistance. On elemental metals' clean boundaries this method missed its lab check, as in earlier studies, since real polycrystals resisted up to several times as much. These energies haven't been compared with measurements.", "geometry": {"chosen": "At random, from the boundaries with unlike planes on the two sides that fit a small periodic cell, are turned by over 15° and lie over 10° from a symmetric one. It stands for a general boundary, but isn't a draw from a real film's.", "lower grain": {"plane": "(10 -9 -1 7)", "along_x": "[-1 -4 5 -3]"}, "upper grain": {"plane": "(5 -11 6 7)", "along_x": "[-4 -1 5 -3]"}, "disorientation_deg": 22, "that_smallest_equivalent_rotation's_axis_from_the_boundary's_normal_deg": 68, "largest_strain_of_either_grain_in_the_plane_percent": 0.0, "r²SCAN_lattice_constants_A": [2.704, 2.704, 4.262]}, "guests_per_nm2": 0.84, "segregation_energy_eV": {"r²SCAN": -1.73, "PBEsol": -1.82, "RPBE": -1.62}, "resistance": {"r²SCAN": {"specific_resistance_fOhm_m2": 0.688, "conductance_per_fOhm_m2": 0.759, "perfect_crystal's_ballistic_conductance_per_fOhm_m2": {"lower grain": 1.57, "upper grain": 1.61}, "percent_of_channels_reflected": {"lower grain": 51.7, "upper grain": 52.8}, "percent_that_must_reflect_for_want_of_a_channel_at_the_same_wavevector_of_this_cell": {"lower grain": 2.0, "upper grain": 4.0}, "change_in_the_resistance_on_every_other_k_point_percent": 0.2}, "PBEsol": {"specific_resistance_fOhm_m2": 0.691, "conductance_per_fOhm_m2": 0.7556, "perfect_crystal's_ballistic_conductance_per_fOhm_m2": {"lower grain": 1.56, "upper grain": 1.6}, "percent_of_channels_reflected": {"lower grain": 51.6, "upper grain": 52.8}, "percent_that_must_reflect_for_want_of_a_channel_at_the_same_wavevector_of_this_cell": {"lower grain": 2.0, "upper grain": 5.0}, "change_in_the_resistance_on_every_other_k_point_percent": 0.2}, "LAK": {"specific_resistance_fOhm_m2": 0.693, "conductance_per_fOhm_m2": 0.7569, "perfect_crystal's_ballistic_conductance_per_fOhm_m2": {"lower grain": 1.57, "upper grain": 1.61}, "percent_of_channels_reflected": {"lower grain": 51.9, "upper grain": 53.0}, "percent_that_must_reflect_for_want_of_a_channel_at_the_same_wavevector_of_this_cell": {"lower grain": 2.0, "upper grain": 4.0}, "change_in_the_resistance_on_every_other_k_point_percent": 0.4}}, "its_range_across_methods_as_percent_of_their_mean": 0.7, "resistivity_that_one_such_boundary_across_a_line_every_10_nm_would_add_uOhm_cm": {"r²SCAN": 6.88, "PBEsol": 6.91, "LAK": 6.93}, "the_clean_boundary": {"r²SCAN_energy_J_m2": 2.03, "specific_resistance_fOhm_m2": {"r²SCAN": 0.662, "PBEsol": 0.668, "LAK": 0.664}}, "added_resistance": {"fOhm_m2": {"r²SCAN": 0.026, "PBEsol": 0.023, "LAK": 0.029}, "as_percent_of_the_clean": {"r²SCAN": 3.9, "PBEsol": 3.5, "LAK": 4.4}, "agreement": "Every method has the resistance rise.", "fOhm_m2_on_every_other_k_point": {"r²SCAN": 0.03, "PBEsol": 0.026, "LAK": 0.033}}, "the_boundary": {"about": "In r²SCAN, against the perfect crystal with as many atoms. An atom is disturbed if its dozen or so nearest neighbours lie, as a root mean square, over 0.26 Å from their places on either side. Those counts, the distances and the holes are of the host's atoms alone. A guest's neighbours reach to 1.25 times its shortest bond to another element, allowing for the atoms' sizes.", "guests": [{"height_over_the_boundary's_plane_A": 1.4, "neighbours_A": [["Ru", 2.0], ["Ru", 2.1], ["Ru", 2.12], ["Ru", 2.13], ["Ru", 2.17]], "Voronoi_volume_A3": 10.9, "Bader_charge_e": -1.01}], "the_guest_in_the_bulk": {"sort": "an added atom", "neighbours_A": [["Ru", 1.88], ["Ru", 1.91], ["Ru", 1.91], ["Ru", 1.91]], "Voronoi_volume_A3": 9.9, "Bader_charge_e": -0.98}, "farthest_that_a_host_atom_moved_A": 0.65, "with_the_guests": {"repeat's_area_A2": 118.5, "excess_volume_A3_per_A2": 0.34, "disturbed_atoms_per_nm2": 32.9, "thickness_of_their_layer_A": 5.7, "change_in_pairs_within_3.24_A_per_nm2": {"Ru–Ru": -16.9}, "shortest_distances_A": {"Ru–Ru": {"here": 2.4, "in_the_bulk": 2.64}}, "roomiest_hole's_distance_to_its_atoms_A": {"here": 2.19, "in_the_bulk": 1.89}}, "clean": {"repeat's_area_A2": 118.5, "excess_volume_A3_per_A2": 0.27, "disturbed_atoms_per_nm2": 32.1, "thickness_of_their_layer_A": 5.0, "change_in_pairs_within_3.24_A_per_nm2": {"Ru–Ru": -13.5}, "shortest_distances_A": {"Ru–Ru": {"here": 2.38, "in_the_bulk": 2.64}}, "roomiest_hole's_distance_to_its_atoms_A": {"here": 2.12, "in_the_bulk": 1.89}}}, "structure": {"repeat_in_the_plane_A": [[8.3278, 0.0, 0.0], [3.4715, 14.2352, 0.0]], "lower_crystal": {"fills_the_heights_below_A": 0.0, "vectors_A": [[-8.3278, 0.0, 0.0], [-3.4715, -14.2352, 0.0], [-2.1951, 1.5626, 0.2277]], "atoms_A": [["Ru", 7.104, 7.653, -0.095], ["Ru", 6.452, 6.411, 2.144]]}, "atoms_between_A": [["Ru", 4.684, 6.593, 0.108], ["Ru", 4.9, 9.237, 0.136], ["Ru", 2.501, 8.154, 0.338], ["Ru", 2.723, 10.803, 0.372], ["Ru", 8.649, 9.711, 0.536], ["Ru", 8.857, 12.346, 0.571], ["Ru", 6.446, 11.284, 0.779], ["Ru", 6.65, 13.902, 0.835], ["Ru", 0.97, 1.224, 1.048], ["Ru", 4.237, 12.847, 1.048], ["Ru", 6.909, 0.146, 1.226], ["Ru", 7.122, 2.776, 1.266], ["Ru", 4.904, 4.341, 1.47], ["Ru", 4.727, 1.71, 1.473], ["Ru", 2.497, 3.273, 1.69], ["Ru", 2.713, 5.917, 1.732], ["Ru", 8.647, 4.832, 1.901], ["Ru", 8.859, 7.498, 1.957], ["Ru", 6.44, 6.407, 2.096], ["Ru", 6.671, 9.037, 2.135], ["Ru", 4.253, 7.981, 2.357], ["Ru", 4.485, 10.628, 2.458], ["Ru", 10.411, 9.568, 2.623], ["Ru", 10.611, 12.199, 2.718], ["Ru", 8.217, 11.087, 2.766], ["Ru", 8.441, 13.728, 2.862], ["Ru", 6.013, 12.681, 3.091], ["Ru", 2.719, 1.057, 3.112], ["Ru", 0.332, -0.012, 3.379], ["Ru", 8.888, 2.613, 3.381], ["Ru", 6.647, 4.202, 3.47], ["Ru", 6.477, 1.521, 3.546], ["Ru", 4.249, 3.093, 3.705], ["Ru", 4.486, 5.715, 3.735], ["Ru", 2.089, 4.675, 3.975], ["Ru", 2.278, 7.342, 4.011], ["Ru", 8.167, 6.258, 4.174], ["Ru", 8.426, 8.903, 4.175], ["Ru", 6.016, 7.72, 4.339], ["Ru", 6.248, 10.394, 4.344], ["Ru", 3.805, 9.393, 4.68], ["Ru", 4.035, 12.017, 4.78], ["Ru", 7.836, 12.381, 4.957], ["Ru", 9.962, 10.959, 5.007], ["Ru", 4.462, 0.832, 5.1], ["Ru", 10.212, 13.584, 5.178], ["Ru", 5.56, 14.056, 5.387], ["Ru", 2.271, 2.406, 5.392], ["Ru", 8.365, 4.039, 5.484], ["Ru", 6.056, 2.937, 5.631], ["Ru", 6.217, 5.535, 5.923], ["Ru", 4.02, 7.109, 5.929], ["Ru", 3.839, 4.414, 5.961], ["Ru", 8.267, 1.363, 6.141], ["Ru", 1.532, 6.198, 6.178], ["Ru", 7.71, 7.795, 6.306], ["Ru", 10.187, 8.808, 6.398], ["Ru", 5.699, 9.088, 6.496], ["Ru", 5.959, 11.717, 6.592], ["Ru", 3.497, 10.815, 7.046], ["Ru", 7.979, 13.428, 7.117], ["Ru", 1.591, 4.0, 7.366], ["Ru", 4.076, 13.343, 7.38], ["Ru", 5.128, 1.674, 7.475], ["Ru", 8.248, 10.812, 7.527], ["Ru", 7.277, 3.322, 7.849], ["Ru", 2.603, 0.903, 7.865], ["Ru", 3.365, 5.794, 7.989], ["Ru", 3.871, 8.432, 8.173], ["Ru", 10.13, 12.533, 8.202], ["Ru", 7.982, 5.75, 8.225], ["O", 7.816, 7.841, 8.299], ["Ru", 3.573, 3.27, 8.606], ["Ru", 7.373, 0.861, 8.673], ["Ru", 5.819, 10.176, 8.674], ["Ru", 9.87, 7.492, 8.756], ["Ru", 5.564, 5.017, 8.926], ["Ru", 6.451, 12.664, 8.992], ["Ru", 10.402, 10.074, 9.11], ["Ru", 1.062, 2.519, 9.326], ["Ru", 6.054, 7.612, 9.455], ["Ru", 4.988, 0.069, 9.521], ["Ru", 4.036, 11.779, 9.628], ["Ru", 1.706, 5.071, 9.778], ["Ru", 8.013, 9.307, 9.881], ["Ru", 5.697, 2.575, 9.934], ["Ru", 1.263, 0.063, 10.046], ["Ru", 3.678, 6.815, 10.241], ["Ru", 8.653, 11.789, 10.267], ["Ru", 7.653, 4.232, 10.391], ["Ru", 4.313, 9.313, 10.602], ["Ru", 3.264, 1.72, 10.636], ["Ru", 10.635, 13.465, 10.76], ["Ru", 8.28, 6.761, 10.808], ["Ru", 3.922, 4.254, 11.02], ["Ru", 6.287, 10.999, 11.081], ["Ru", 7.835, 1.743, 11.252], ["Ru", 10.246, 8.475, 11.288], ["Ru", 6.928, 13.51, 11.494], ["Ru", 5.875, 5.948, 11.501], ["Ru", 10.865, 11.006, 11.662], ["Ru", 1.5, 3.441, 11.757], ["Ru", 6.496, 8.48, 11.923], ["Ru", 5.438, 0.95, 12.0], ["Ru", 4.506, 12.684, 12.179], ["Ru", 2.143, 5.989, 12.205], ["Ru", 8.46, 10.172, 12.375], ["Ru", 6.104, 3.484, 12.404], ["Ru", 1.696, 0.948, 12.612], ["Ru", 4.106, 7.684, 12.692], ["Ru", 9.124, 12.693, 12.811], ["Ru", 8.063, 5.167, 12.897], ["Ru", 4.744, 10.219, 13.084], ["Ru", 3.682, 2.656, 13.113], ["Ru", 8.705, 7.704, 13.292], ["Ru", 7.626, 0.151, 13.326], ["Ru", 4.338, 5.188, 13.536], ["Ru", 6.717, 11.898, 13.572], ["Ru", 8.286, 2.68, 13.757], ["Ru", 2.339, 9.395, 13.786], ["Ru", 3.906, 0.181, 13.999], ["Ru", 6.303, 6.883, 14.014], ["Ru", 2.99, 11.911, 14.199], ["Ru", 1.929, 4.371, 14.263], ["Ru", 6.947, 9.414, 14.428], ["Ru", 5.878, 1.872, 14.484], ["Ru", 2.571, 6.912, 14.676], ["Ru", 4.965, 13.598, 14.699], ["Ru", 6.529, 4.401, 14.902], ["Ru", 8.917, 11.106, 14.922], ["Ru", 2.153, 1.889, 15.123], ["Ru", 4.539, 8.601, 15.163], ["Ru", 9.567, 13.628, 15.343], ["Ru", 8.494, 6.09, 15.388], ["Ru", 5.194, 11.127, 15.581], ["Ru", 4.124, 3.581, 15.621]], "upper_crystal": {"fills_the_heights_above_A": 15.71, "vectors_A": [[-8.3278, 0.0, 0.0], [-3.4715, -14.2352, 0.0], [-4.3766, -2.5046, 0.2277]], "atoms_A": [["Ru", 10.675, 9.389, 13.794], ["Ru", 9.145, 8.618, 15.805]]}}, "run_times": ["relaxations of the guest in the boundary's holes, on the learned potential PET-MAD (272 atoms): 1,185 s on 32 vCPUs (AMD EPYC).", "r²SCAN relaxation of the boundary with its guest, in our DFT code (272 atoms): 20 s on one H200.", "r²SCAN single points of the grains' perfect crystals, in our DFT code, 2 runs (2 atoms): 7 to 12 s each on one H200.", "r²SCAN relaxation of the clean boundary, in our DFT code (270 atoms): 11 s on one H200.", "relaxations of the guest in the perfect crystal's holes, on the learned potential PET-MAD (145 atoms): 95 s on 16 vCPUs (Intel Xeon).", "r²SCAN relaxation of the guest in the perfect crystal, in our DFT code, 3 runs (144 to 145 atoms): 184 to 344 s each on 16 vCPUs (AMD EPYC).", "r²SCAN single point of the perfect supercell, in our DFT code (144 atoms): 56 s on 16 vCPUs (AMD EPYC).", "r²SCAN single point of the guest in the perfect crystal, in our DFT code (145 atoms): 90 s on one H200.", "r²SCAN single point of the perfect supercell, in our DFT code (144 atoms): 72 s on one H200.", "PBEsol relaxation of the bulk, in our DFT code (2 atoms): 8 s on 16 vCPUs (AMD EPYC).", "PBEsol single point of the guest in the perfect crystal, in our DFT code (145 atoms): 56 s on one H200.", "PBEsol single point of the perfect supercell, in our DFT code (144 atoms): 40 s on one H200.", "RPBE relaxation of the bulk, in our DFT code (2 atoms): 9 s on 16 vCPUs (AMD EPYC).", "RPBE single point of the guest in the perfect crystal, in our DFT code (145 atoms): 57 s on one H200.", "RPBE single point of the perfect supercell, in our DFT code (144 atoms): 44 s on one H200.", "r²SCAN single point of the bicrystal with its guests, in our DFT code (272 atoms): 167 s on one H200.", "PBEsol single point of the bicrystal with its guests, in our DFT code (272 atoms): 95 s on one H200.", "PBEsol single points of the grains' perfect crystals, in our DFT code (2 atoms): 11 s on one H200.", "RPBE single point of the bicrystal with its guests, in our DFT code (272 atoms): 107 s on one H200.", "RPBE single points of the grains' perfect crystals, in our DFT code (2 atoms): 26 s on one H200.", "r²SCAN single point of the bicrystal, in our DFT code (270 atoms): 165 s on one H200.", "PBEsol single point of the bicrystal, in our DFT code (270 atoms): 92 s on one H200.", "RPBE single point of the bicrystal, in our DFT code (270 atoms): 92 s on one H200.", "r²SCAN transmission in our DFT code, 2 runs (399 to 400 atoms): 454 to 459 s each on one H200.", "PBEsol transmission in our DFT code, 2 runs (399 to 400 atoms): 405 to 414 s each on one H200.", "LAK transmission in our DFT code, 2 runs (399 to 400 atoms): 499 to 567 s each on one H200.", "r²SCAN relaxation of the boundary with its guests taken out again, in our DFT code (270 atoms): 25 s on one H200."]}